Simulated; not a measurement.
{"formula": "Mn2CuSnGe", "space_group": "Pmma", "property": "magnetic ground state among collinear orders", "method": {"name": "r²SCAN", "program": "dft", "known_error": "On metals of V to Ni other than oxides and halides in our tests, it told rightly whether a magnet has a net moment or is an antiferromagnet in 82 of 96, made strong magnets' net moments 14% too large on average, and gave moments to 13 of 22 that have no magnetic order. Its competing phases and elements may have used any of our builds. Put on one zero, their energies agreed within 0.13 meV per atom in nine of ten, but about one magnetic run in fifty ended in another state."}, "notes": ["The moments are spins alone, and a site's is that within a sphere whose radius is about 0.4 of its atom's shortest bond.", "A label such as Mn1 counts that element's sites, in the structure's order.", "The values with spin–orbit coupling rest on a further run, with no atom moved and the spins started along c. All the others leave it out.", "r²SCAN puts grey tin, the reference for Sn, about 0.1 eV per atom too far below white tin, the metal (against the real difference in Mehl et al., arXiv:2010.07168). So a metal's formation energy can be about 0.1 eV too high for each Sn atom, as our fit to measured intermetallics also finds, with a wide scatter. That changes its energy above the hull only where elemental Sn is a competing phase.", "Plain r²SCAN's moments in the antiferromagnetic metals that we tested were about right where the measured ones are large, but 1 to 2 μB too high where those are about 2 μB or less. Plain r²SCAN also gives moments, small or large, to many metals that have no magnetic order.", "r²SCAN's large moments on Mn made several metals' volumes over 5% too large in our tests."], "caution": "Some of these results are doubtful; see the notes after them.", "values": {"magnetic_order": "antiferromagnetic", "kind_of_order_is_decided_in_this_method": true, "net_moment_μB_per_formula_unit": 0.0, "site_moments_μB": {"Mn1": [3.05, -3.05], "Mn2": [3.27, -3.27], "Sn": [0.12, -0.12], "Ge": [0.07, -0.07]}, "with_spin_orbit": {"sizes_of_spin_moments_μB": {"Mn": {"from": 3.05, "to": 3.27}}}, "without_it_on_the_same_k_points": {"sizes_of_spin_moments_μB": {"Mn": {"from": 3.05, "to": 3.27}}}, "list_of_orders": [{"order": "the ground state's order (spins opposed in none of the Mn1–Mn1 pairs at 2.55 Å, none of the Mn1–Mn2 pairs at 2.83 Å, all of the Mn2–Mn2 pairs at 3.26 Å and none of the Mn1–Mn1 pairs at 4.40 Å)", "energy_meV_per_magnetic_atom": -40}, {"order": "spins opposed in none of the Mn1–Mn1 pairs at 2.55 Å, half of the Mn1–Mn2 pairs at 2.83 Å, all of the Mn2–Mn2 pairs at 3.26 Å and none of the Mn1–Mn1 pairs at 4.40 Å", "energy_meV_per_magnetic_atom": -21}, {"order": "parallel spins", "energy_meV_per_magnetic_atom": 0}, {"order": "spins opposed in all of the Mn1–Mn1 pairs at 2.55 Å, half of the Mn1–Mn2 pairs at 2.83 Å, all of the Mn2–Mn2 pairs at 3.26 Å and none of the Mn1–Mn1 pairs at 4.40 Å", "energy_meV_per_magnetic_atom": 47}]}, "structure": {"cell": {"a": 5.159, "b": 4.367, "c": 7.129}, "sites": [["Mn", "2a", 0, 0, 0], ["Mn", "2e", 0.25, 0, 0.3662], ["Cu", "2d", 0, 0.5, 0.5], ["Sn", "2f", 0.25, 0.5, 0.1374], ["Ge", "2e", 0.25, 0, 0.7013]], "relaxed_in": "r²SCAN", "starting_structure": "a calculated one, made by putting other elements into a structure from the Materials Project or the Crystallography Open Database and relaxing it with the learned potential PET-OMat"}, "ground_state": {"method": "r²SCAN", "program": "dft", "energy_above_hull_meV_per_atom": 75}, "notes_on_the_results": {"notes": ["By their coarse meshes of k-points, the list's energies can be several meV off.", "Spins are parallel out to 2.91 Å, and opposed in all of the Mn2–Mn2 pairs at 3.21 Å and in none of the Mn1–Mn1 pairs at 4.37 Å. The spins form (001) layers 1.9 to 2.6 Å apart, three up and three down.", "This is the lowest state found from 16 collinear starts. The list's distances and energies, per Mn, are from rougher runs with fewer k-points, on the structure relaxed from parallel spins. With the two compared states relaxed and with the full k-points, this state lies 52 meV per Mn below parallel spins. The list leaves out further states, from +7.9 up."]}}